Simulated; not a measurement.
{"formula": "HgCdSeS", "space_group": "R3m", "property": "point defect", "of": {"defect": "Li on Hg's site"}, "method": {"name": "r²SCAN+rVV10 supercell at one k-point, searched from several starting structures in PBEsol, corrected for its size, and set against HSE06's band edges", "program": "VASP 6.6.1, with our DFT code for the band edges and the permittivity, and pydefect 0.10.1 for the correction", "known_error": "Twenty-four acceptors' levels were 0.26 eV from measured ones on average, and mostly too deep; formation energies were 0.5 eV off for Schottky and Frenkel pairs, nearly all in halides, and a like calculation of neutral oxygen vacancies was 0.8 eV off."}, "notes": ["Only the nearest neighbours are listed, so longer bonds may be left out.", "The remaining notes are on the crystal's structure and ground state.", "The ground state's two gaps alone don't show whether spin–orbit coupling has inverted the bands."], "caution": "Some of these results are doubtful; see the notes after them.", "values": {"host_band_gap_eV": 0.69, "stable_charges": [0, -1], "transition_levels": [{"charges": "0/-1", "above_valence_band_eV": 0.03, "below_conduction_band_eV": 0.66, "kind": "shallow acceptor"}], "formation_energy_with_fermi_level_at_valence_band_top_eV": {"0": 0.6, "-1": 0.64}, "formation_energy_with_fermi_level_in_mid_gap_eV": 0.29, "growth_for_these_energies": {"favours_the_defect": "most", "chemical_potentials_from_elements_at_0_K_eV": {"Li": -2.21, "Hg": -0.51}, "in_equilibrium_with": ["the phases into which the crystal would decompose, in its place", "elemental Se", "solid CdS from the Materials Project", "solid HgSe from the Materials Project", "solid CdSe from the Materials Project", "solid Li₂S from the Materials Project"]}}, "structure": {"cell": {"a": 4.239, "c": 20.782}, "sites": [["Hg", "3a", 0, 0, 0], ["Cd", "3a", 0, 0, 0.4917], ["Se", "3a", 0, 0, 0.6192], ["S", "3a", 0, 0, 0.1227]], "relaxed_in": "r²SCAN+rVV10", "starting_structure": "a calculated one from the Alexandria database"}, "ground_state": {"method": "r²SCAN+rVV10", "program": "our DFT code", "energy_above_hull_meV_per_atom": 37, "magnetic_order": "none"}, "notes_on_the_results": {"notes": ["Charges from +1 to −1 were calculated, in a supercell of 48 atoms whose images lie 11.2 Å apart. There, at one mean-value k-point, away from Γ, VASP relaxed ten defect structures with PBEsol, and then, with r²SCAN+rVV10, the best at each charge that the defect held. A relaxation stops, often at its first step in the second functional, once it is predicted to gain under 4 meV more in the first or 8 meV in the second, and that gain is counted. One that runs out of steps may have up to 50 meV left. The size correction (after Kumagai and Oba) uses a static permittivity of 13.1 to 15.6 by axis, from our DFT code's perturbation theory with r²SCAN. That functional gives this crystal a direct gap of only 0.21 eV, so the permittivity is a rough one, from a coarse k-mesh that avoids the points of high symmetry.", "Aligned by the mean electrostatic potential, HSE06's valence-band top lies 0.26 eV below r²SCAN+rVV10's, and its conduction-band bottom 0.28 eV above r²SCAN+rVV10's, whose gap is 0.16 eV with the supercell's settings. These values leave out spin–orbit coupling, which narrows the ground state's gap by 0.08 eV. Unless it is said below, a deep level stays put while those edges move, so its depth changes by that edge's shift.", "The level (0/−1) is shallow: no deeper state of its hole was found by a search that began in PBEsol, and a hydrogen-like model with a calculated band mass of 0.51 free-electron masses binds it by roughly 0.032 eV.", "At a charge of −1, it has 1 S at 2.35 Å and 3 Se at 2.51 Å, where Hg had 1 S at 2.55 Å and 3 Se at 2.64 Å.", "These energies put the crystal 37 meV per atom above its competing phases of other formulas, so it is taken as level with them, which narrows the chemical potentials' range or fixes them.", "With the Fermi level at the valence-band top, the formation energy is 1.84 eV at a charge of +1. By these runs that charge is never stable, and in a larger cell the defect may not keep it.", "With the Fermi level less than 0.06 eV below the conduction-band bottom its energy is below zero, so it would form until it had pushed the Fermi level back.", "The remaining notes are on the crystal's structure and ground state.", "In r²SCAN+rVV10, a gap as narrow as this crystal's is often half the real one, or less."]}, "run_times": {"this_property": ["Our DFT code, r²SCAN single point, 2 runs (4 atoms): 6 s (108 k-points) and 12 s (392 k-points) on 4 vCPUs (AMD EPYC).", "Our DFT code, r²SCAN single point with band energies, 4 runs (4 atoms, 242 k-points): from 7 s (bands at 12 k-points) to 20 s (bands at 150 k-points) on 4 vCPUs (AMD EPYC), summing to 45 s.", "Our DFT code, HSE06 single point with band energies, 2 runs (4 atoms, 196 k-points): 29 s (bands at 1 k-point) and 58 s (bands at 3 k-points) on 16 vCPUs (AMD EPYC).", "Our DFT code, r²SCAN single point with band energies (4 atoms, 196 k-points, bands at 4 k-points): 8 s on 4 vCPUs (Intel Xeon Platinum 8488C).", "Our DFT code, r²SCAN DFPT permittivity and Born charges with their ground state (4 atoms, 108 k-points): 4.6 min on 4 vCPUs (Intel Xeon Platinum 8259CL).", "Our DFT code, r²SCAN DFPT Γ-point phonons with their ground state (4 atoms, 108 k-points): 3.9 min on 4 vCPUs (Intel Xeon 6975P-C).", "pydefect, finite-size charge corrections, 9 runs: 2 to 3 s each on 4 vCPUs (AMD EPYC), summing to 20 s.", "Its runs, timed or not, include those on the perfect crystal, and any on an element, but not those behind its hull of competing phases."]}}